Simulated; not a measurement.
{"formula": "Ag3VSe3S", "space_group": "R3m", "property": "relaxed structure and formation energy", "method": {"name": "r²SCAN+rVV10", "program": "dft", "known_error": "On compounds with a large volume per atom in our tests, it missed measured formation enthalpies by 0.06 eV per atom and volumes by 1.7% on average. Its competing phases and elements may have used one too. Put on one zero, their energies agreed within 0.13 meV per atom in nine of ten, but about one magnetic run in fifty ended in another state."}, "notes": ["A learned potential took the relaxation's first steps, and DFT finished it. No distortion of lower symmetry was looked for, except any that an order of spins or orbitals brings, so the crystal may be unstable against one.", "The hull is built from a list of measured and predicted phases of these elements, in the same method. Most of those were relaxed by a learned potential and then loosely by DFT, which in a few left the potential's cell as it was.", "In our tests the cohesive energies of 22 transition metals missed by 0.4 eV per atom on average, and a compound carries its elements' errors in proportion.", "The formation energy is relative to fcc Ag, bcc V, trigonal Se and orthorhombic S₈.", "Our list of phases has no other structure of this formula, so none was compared.", "r²SCAN+rVV10 puts Cu's and Ag's filled d levels too high, so such a compound's gap is typically 0.6 to 1.1 eV too narrow, and can close."], "structure": {"cell": {"a": 8.378, "c": 10.852}, "sites": [["Ag", "9b", 0.1674, 0.8326, 0], ["V", "3a", 0, 0, 0.1655], ["Se", "9b", 0.1562, 0.8438, 0.2374], ["S", "3a", 0, 0, 0.9614]], "relaxed_in": "r²SCAN+rVV10", "before_relaxation": {"source": "a calculated one from the Open Quantum Materials Database", "space_group": "R3m", "cell": {"a": 8.658, "c": 10.819}, "sites": [["Ag", "9b", 0.1646, 0.8354, 0], ["V", "3a", 0, 0, 0.1687], ["Se", "9b", 0.1515, 0.8485, 0.2421], ["S", "3a", 0, 0, 0.9611]]}}, "values": {"formation_energy_eV_per_atom": -0.354, "energy_above_hull_meV_per_atom": 92, "cohesive_energy_eV_per_atom": 3.56, "band_gap_eV": 0.76, "gap_is_direct": false, "least_direct_gap_eV": 1.02, "density_g_per_cm3": 4.86, "volume_Å3_per_atom": 27.49, "magnetic_order": "none", "dimensions_of_bonding": 3, "is_polar": true, "nearest_neighbours_Å": {"V–S": 2.21, "V–Se": 2.4, "Ag–S": 2.46}, "neighbours": {"Ag": "1 S at 2.46 Å, 3 Se (2 at 2.56 and 1 at 2.58 Å) and 2 V at 3.02 Å [AgSSe₃ tetrahedron, angles 96 to 116°]", "V": "1 S at 2.21 Å, 3 Se at 2.40 Å and 6 Ag at 3.02 Å [VSSe₃ tetrahedron]", "Se": "1 V at 2.40 Å and 3 Ag (2 at 2.56 and 1 at 2.58 Å)", "S": "1 V at 2.21 Å and 3 Ag at 2.46 Å"}, "lowest_mixture_of_other_formulas": [{"formula": "Ag2Se", "space_group": "P2_12_12_1", "share_of_atoms": 0.425, "formation_energy_eV_per_atom": -0.125, "structure_is_from": "the Materials Project"}, {"formula": "AgSe2", "space_group": "Pa-3", "share_of_atoms": 0.275, "formation_energy_eV_per_atom": -0.088, "structure_is_by_analogy": true}, {"formula": "V3S4", "space_group": "C2/m", "share_of_atoms": 0.219, "formation_energy_eV_per_atom": -1.323, "structure_is_from": "the Materials Project"}, {"formula": "V5Se8", "space_group": "C2/m", "share_of_atoms": 0.081, "formation_energy_eV_per_atom": -0.987, "structure_is_from": "the Materials Project"}], "energy_above_that_mixture_meV_per_atom": 92}, "notes_on_the_results": {"notes": ["Through its 3 Se and 1 S, Ag shares edges with 2 V, and corners with 8 Ag (Ag–Se/S–Ag 109 to 117°). Through its 3 Se and 1 S, V shares edges with 6 Ag.", "No lower state came from starting with parallel spins.", "The band gap is indirect, from the zone-boundary point k = (0, 0, 1.5) to Γ. The least direct gap lies at the zone-boundary point k = (0, 0.5, 1). Here k is in the reciprocal axes of the conventional cell."]}, "run_times": {"relaxation_and_ground_state": ["The learned potential PET-OMat, first guess at the structure, which DFT may not use (8 atoms): 12 s on 4 vCPUs (AMD EPYC).", "r²SCAN+rVV10 single point, 5 runs (8 atoms): from 10 s (54 k-points, spin-polarised, light settings) to 46 s (54 k-points, spin-polarised) on 4 vCPUs, summing to 1.7 min.", "r²SCAN+rVV10 relaxation (8 atoms, 108 k-points, 7 steps): 23 s on 4 vCPUs (AMD EPYC).", "r²SCAN+rVV10 single point with band energies (8 atoms, 108 k-points, bands at 101 k-points): 19 s on 16 vCPUs (AMD EPYC).", "r²SCAN+rVV10 single point with band energies, 2 runs (8 atoms, 108 k-points): 12 s (bands at 8 k-points) and 45 s (bands at 26 k-points) on 4 vCPUs.", "Together these used 18 vCPU-minutes."]}}